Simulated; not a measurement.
{"series": "Binding of CH₂N₅⁻, to give M(II) with 1 × 5-aminotetrazolate, at a net charge of +1", "what_changes": "the element M", "about": "These values are gathered from the members' own records, and the series may have further members that aren't given here. A pair of members is compared in the methods that have both. The methods disagree on it if two put it in opposite orders, each by more than any stated margin, and it's otherwise too close to tell if one is within that margin. Signs are counted likewise. A percentage is null where the mean size is within the margin. Agreement between methods doesn't show that they're right.", "quantities": [{"quantity": "log₁₀ K of binding, with 12 outer waters", "methods_and_checks": ["Single points in def2-TZVPD and SMD water, with any CCSD(T) in a local approximation (DLPNO) and near its basis limit, on B3LYP-D4's structures and vibrations of the lowest forms that a learned potential proposed, at 25 °C. Any CCSD(T) has ωB97M-V's outer waters. All methods share their arrangements, which scatter by about 6 kJ/mol a solute, so small differences between members may be chance. Against 553 binding constants that were measured, or follow from measured constants, ωB97M-V's values with 12 outer waters were 2.5 powers of ten off on average (50% of their mean size), with a mean error of +1.8. The other methods' average misses were: PBE0-D3(BJ) 3.3, r²SCAN-D4 2.9, CCSD(T) 2.5 (on 131). Between like-charged cases that differ only in the ion or the ligand, the 2741 changes were off by 67% of their measured mean size, and 92% of the 1754 of a power of ten or more had the right sign. Within one oxidation state, the 2708 changes were off by 67% of their measured mean size, and 92% of the 1736 of a power of ten or more had the right sign. The check of ωB97M-V, whose marks were 2 powers of ten, 50% and 85%, was missed."], "members": [{"member": "Mn", "note": "[Mn(H₂O)₆]²⁺ + CH₂N₅⁻ ⇌ [Mn(CH₂N₅)(H₂O)₅]⁺ + H₂O.", "ωB97M-V": 3.4, "PBE0-D3(BJ)": 3.1, "r²SCAN-D4": 3.2}, {"member": "Fe", "note": "[Fe(H₂O)₆]²⁺ + CH₂N₅⁻ ⇌ [Fe(CH₂N₅)(H₂O)₅]⁺ + H₂O.", "ωB97M-V": 3.7, "PBE0-D3(BJ)": 4.1, "r²SCAN-D4": 4.5}, {"member": "Co", "note": "[Co(H₂O)₆]²⁺ + CH₂N₅⁻ ⇌ [Co(CH₂N₅)(H₂O)₅]⁺ + H₂O.", "ωB97M-V": 6.2, "PBE0-D3(BJ)": 5.8, "r²SCAN-D4": 6.2}, {"member": "Ni", "note": "[Ni(H₂O)₆]²⁺ + CH₂N₅⁻ ⇌ [Ni(CH₂N₅)(H₂O)₅]⁺ + H₂O.", "ωB97M-V": 4.9, "PBE0-D3(BJ)": 4.6, "r²SCAN-D4": 5.2}, {"member": "Cu", "note": "[Cu(H₂O)₆]²⁺ + CH₂N₅⁻ ⇌ [Cu(CH₂N₅)(H₂O)₅]⁺ + H₂O. Its record lists a doubt.", "ωB97M-V": 5.7, "PBE0-D3(BJ)": 5.1, "r²SCAN-D4": 6.0}, {"member": "Zn", "note": "[Zn(H₂O)₆]²⁺ + CH₂N₅⁻ ⇌ [Zn(CH₂N₅)(H₂O)₅]⁺ + H₂O.", "ωB97M-V": 2.3, "PBE0-D3(BJ)": 1.8, "r²SCAN-D4": 1.4, "CCSD(T)": 1.8}, {"member": "Ru", "note": "[Ru(H₂O)₆]²⁺ + CH₂N₅⁻ ⇌ [Ru(CH₂N₅)(H₂O)₅]⁺ + H₂O. Its record lists a doubt.", "ωB97M-V": 9.7, "PBE0-D3(BJ)": 12.7, "r²SCAN-D4": 14.7, "CCSD(T)": 10.4}, {"member": "Pd", "note": "[Pd(H₂O)₄]²⁺ + CH₂N₅⁻ ⇌ [Pd(CH₃N₅)(OH)(H₂O)₂]⁺ + H₂O. Its record lists a doubt.", "ωB97M-V": 8.6, "PBE0-D3(BJ)": 9.7, "r²SCAN-D4": 10.2, "CCSD(T)": 9.3}, {"member": "Cd", "note": "[Cd(H₂O)₇]²⁺ + CH₂N₅⁻ ⇌ [Cd(CH₂N₅)(H₂O)₅]⁺ + 2 H₂O.", "ωB97M-V": 5.3, "PBE0-D3(BJ)": 7.0, "r²SCAN-D4": 5.3, "CCSD(T)": 6.0}, {"member": "Sn", "note": "[Sn(H₂O)₅]²⁺ + CH₂N₅⁻ ⇌ [Sn(CH₃N₅)(OH)(H₂O)₂]⁺ + 2 H₂O.", "ωB97M-V": 3.3, "PBE0-D3(BJ)": 3.2, "r²SCAN-D4": 3.4, "CCSD(T)": 3.9}, {"member": "Pt", "note": "[Pt(H₂O)₄]²⁺ + CH₂N₅⁻ ⇌ [Pt(CH₃N₅)(OH)(H₂O)₂]⁺ + H₂O.", "ωB97M-V": 11.9, "PBE0-D3(BJ)": 13.1, "r²SCAN-D4": 13.7, "CCSD(T)": 12.4}, {"member": "Hg", "note": "[Hg(H₂O)₆]²⁺ + CH₂N₅⁻ ⇌ [Hg(CH₃N₅)(OH)(H₂O)₂]⁺ + 3 H₂O.", "ωB97M-V": 6.3, "PBE0-D3(BJ)": 8.7, "r²SCAN-D4": 8.0, "CCSD(T)": 10.6}, {"member": "Pb", "note": "[Pb(H₂O)₆]²⁺ + CH₂N₅⁻ ⇌ [Pb(CH₂N₅)(H₂O)₄]⁺ + 2 H₂O.", "ωB97M-V": 2.2, "PBE0-D3(BJ)": 2.2, "r²SCAN-D4": 2.5}], "agreement": {"margin": 0.5, "all methods": {"on_each_member's_sign": {"agree": 13, "disagree": 0}, "on_each_pair's_order": {"agree": 64, "disagree": 4, "too_close_to_tell": 10}}, "PBE0-D3(BJ) against ωB97M-V": {"on_each_member's_sign": {"agree": 13, "disagree": 0}, "on_each_pair's_order": {"agree": 66, "disagree": 1, "too_close_to_tell": 11}, "mean_difference": 0.585, "mean_absolute_difference_as_percent_of_the_mean_size": 16.3, "mean_absolute_difference_in_changes_between_members_as_percent_of_their_mean_size": 40.0}, "r²SCAN-D4 against ωB97M-V": {"on_each_member's_sign": {"agree": 13, "disagree": 0}, "on_each_pair's_order": {"agree": 69, "disagree": 1, "too_close_to_tell": 8}, "mean_difference": 0.831, "mean_absolute_difference_as_percent_of_the_mean_size": 17.7, "mean_absolute_difference_in_changes_between_members_as_percent_of_their_mean_size": 44.6}, "CCSD(T) against ωB97M-V": {"on_each_member's_sign": {"agree": 7, "disagree": 0}, "on_each_pair's_order": {"agree": 19, "disagree": 1, "too_close_to_tell": 1}, "mean_difference": 1.0, "mean_absolute_difference_as_percent_of_the_mean_size": 16.9, "mean_absolute_difference_in_changes_between_members_as_percent_of_their_mean_size": 33.2}}}, {"quantity": "log₁₀ K of binding, with no outer waters", "methods_and_checks": ["Single points in def2-TZVPD and SMD water, with any CCSD(T) in a local approximation (DLPNO) and near its basis limit, on B3LYP-D4's structures and vibrations of the lowest forms that a learned potential proposed, at 25 °C. Each species' form was chosen by ωB97M-V, allowing for outer waters, and so needn't be its lowest without them, or in another method. Against 553 binding constants that were measured, or follow from measured constants, ωB97M-V's values with no outer waters were 9.3 powers of ten off on average (185% of their mean size), with a mean error of +9.3. The other methods' average misses were: PBE0-D3(BJ) 10.0, r²SCAN-D4 10.1, LC-ωPBE-D3(BJ) 10.4, CCSD(T) 9.1 (on 188). Between like-charged cases that differ only in the ion or the ligand, the 2741 changes were off by 121% of their measured mean size, and 93% of the 1754 of a power of ten or more had the right sign. Within one oxidation state, the 2708 changes were off by 120% of their measured mean size, and 93% of the 1736 of a power of ten or more had the right sign. The check of ωB97M-V, whose marks were 2 powers of ten, 50% and 85%, was missed."]}, {"quantity": "the product's shortest bond from the centre to that ligand, in Å", "methods_and_checks": ["B3LYP-D4 in C-PCM water, with no outer waters. Each species' form was chosen by ωB97M-V, allowing for outer waters, and so needn't be its lowest without them, or in another method."], "members": [{"member": "Mn", "note": "In [Mn(CH₂N₅)(H₂O)₅]⁺.", "B3LYP-D4": 2.192}, {"member": "Fe", "note": "In [Fe(CH₂N₅)(H₂O)₅]⁺.", "B3LYP-D4": 2.1}, {"member": "Co", "note": "In [Co(CH₂N₅)(H₂O)₅]⁺.", "B3LYP-D4": 2.071}, {"member": "Ni", "note": "In [Ni(CH₂N₅)(H₂O)₅]⁺.", "B3LYP-D4": 2.037}, {"member": "Cu", "note": "In [Cu(CH₂N₅)(H₂O)₅]⁺.", "B3LYP-D4": 1.963}, {"member": "Zn", "note": "In [Zn(CH₂N₅)(H₂O)₅]⁺.", "B3LYP-D4": 2.068}, {"member": "Ru", "note": "In [Ru(CH₂N₅)(H₂O)₅]⁺.", "B3LYP-D4": 1.992}, {"member": "Pd", "note": "In [Pd(CH₃N₅)(OH)(H₂O)₂]⁺.", "B3LYP-D4": 2.003}, {"member": "Cd", "note": "In [Cd(CH₂N₅)(H₂O)₅]⁺.", "B3LYP-D4": 2.246}, {"member": "Sn", "note": "In [Sn(CH₃N₅)(OH)(H₂O)₂]⁺.", "B3LYP-D4": 2.315}, {"member": "Pt", "note": "In [Pt(CH₃N₅)(OH)(H₂O)₂]⁺.", "B3LYP-D4": 1.994}, {"member": "Hg", "note": "In [Hg(CH₃N₅)(OH)(H₂O)₂]⁺.", "B3LYP-D4": 2.076}, {"member": "Pb", "note": "In [Pb(CH₂N₅)(H₂O)₄]⁺.", "B3LYP-D4": 2.467}]}]}